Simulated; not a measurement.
{"formula": "MgSn2O3", "space_group": "Pnma", "property": "Seebeck coefficient against doping and temperature", "of": {"carriers": "electrons"}, "method": {"name": "Boltzmann equation at a constant relaxation time, on r²SCAN's bands with spin–orbit coupling", "program": "The DFT code and BoltzTraP2 26.3.1", "known_error": "In our only tests with gaps over 1 eV in r²SCAN, on three oxides and TiCoSb, whose gaps reach 2.2 eV, it fell short of all 14 measured coefficients, typically by a third. Our checks add no k-points between the lines that a note describes, so a value can occasionally be off by several times what they show, above all where many bands cross near an edge, as in a supercell."}, "notes": ["Each mass is that of one parabolic band with as many electrons and the same conductivity or Seebeck coefficient.", "The values without an axis are for grains of all orientations side by side.", "While one sign of carrier conducts, the coefficient depends on how the relaxation time changes with energy, and not on its length. The second set of values has scattering in proportion to the density of states, which in doped crystals missed measurements by more, nearly always falling short, and sometimes had the wrong sign.", "Doping only moves the Fermi level in the static crystal's bands, which is crude at 10²¹ per cm³. Phonon drag and polarons are left out, and whether the crystal can be so doped or so heated isn't calculated.", "The remaining notes are on the crystal's structure and ground state.", "The gap in r²SCAN is typically 20 to 30% too narrow, by our tests."], "structure": {"cell": {"a": 6.298, "b": 3.62, "c": 16.485}, "sites": [["Mg", "4c", 0.2205, 0.25, 0.1681], ["Sn", "4c", 0.2677, 0.25, 0.5037], ["Sn", "4c", 0.3571, 0.25, 0.8326], ["O", "4c", 0.0409, 0.25, 0.2675], ["O", "4c", 0.088, 0.25, 0.0513], ["O", "4c", 0.1771, 0.25, 0.6346]], "relaxed_in": "r²SCAN", "starting_structure": "a calculated one from the Open Quantum Materials Database"}, "values": {"net_doping_per_cm3": [1e+18, 1e+19, 1e+20, 1e+21], "seebeck_coefficient_microvolt_per_K": {"300 K": [-442, -248, -91, -47], "600 K": [-544, -348, -173, -83], "900 K": [-621, -426, -242, -113]}, "seebeck_coefficient_with_scattering_by_density_of_states_microvolt_per_K": {"300 K": [-395, -204, -55, 3], "600 K": [-479, -283, -102, 7], "900 K": [-533, -337, -147, -13]}, "seebeck_coefficient_by_axis_microvolt_per_K": {"a": {"300 K": [-440, -247, -89, -63], "600 K": [-548, -352, -181, -100], "900 K": [-635, -440, -258, -129]}, "b": {"300 K": [-443, -250, -94, -57], "600 K": [-556, -360, -189, -102], "900 K": [-646, -450, -267, -134]}, "c": {"300 K": [-441, -248, -90, -28], "600 K": [-536, -340, -160, -54], "900 K": [-600, -404, -217, -81]}}, "conductivity_over_relaxation_time_1e18_per_ohm_m_s": {"300 K": [0.071, 0.71, 6.7, 42], "600 K": [0.065, 0.65, 6.1, 40], "900 K": [0.055, 0.55, 5.2, 37]}, "conductivity_over_relaxation_time_by_axis_1e18_per_ohm_m_s": {"a": {"300 K": [0.043, 0.43, 4.0, 30], "600 K": [0.039, 0.39, 3.7, 29], "900 K": [0.035, 0.35, 3.3, 27]}, "b": {"300 K": [0.057, 0.57, 5.5, 45], "600 K": [0.054, 0.54, 5.3, 44], "900 K": [0.05, 0.5, 4.9, 42]}, "c": {"300 K": [0.11, 1.1, 11, 50], "600 K": [0.1, 1.0, 9.3, 46], "900 K": [0.081, 0.8, 7.4, 41]}}, "undoped_seebeck_coefficient_microvolt_per_K": {"600 K": -278, "900 K": -167}, "undoped_seebeck_coefficient_with_scattering_by_density_of_states_microvolt_per_K": {"600 K": -547, "900 K": -276}, "undoped_seebeck_coefficient_by_axis_microvolt_per_K": {"a": {"600 K": -132, "900 K": -80}, "b": {"600 K": -798, "900 K": -533}, "c": {"600 K": -145, "900 K": null}}, "undoped_conductivity_over_relaxation_time_1e18_per_ohm_m_s": {"600 K": 3.2e-05, "900 K": 0.0033}, "undoped_conductivity_over_relaxation_time_by_axis_1e18_per_ohm_m_s": {"a": {"600 K": 2.1e-05, "900 K": 0.0022}, "b": {"600 K": 2e-05, "900 K": 0.0022}, "c": {"600 K": 5.4e-05, "900 K": 0.0053}}, "undoped_carriers_of_each_sign_per_cm3": {"600 K": 300000000000000.0, "900 K": 3.5e+16}, "fermi_level_above_the_conduction_band_bottom_eV": {"300 K": [-0.07, 0.0, 0.11, 0.33], "600 K": [-0.19, -0.07, 0.08, 0.31], "900 K": [-0.35, -0.17, 0.02, 0.28]}, "conductivity_mass_in_electron_masses": {"300 K": [0.4, 0.4, 0.42, 0.68], "600 K": [0.43, 0.43, 0.46, 0.71], "900 K": [0.51, 0.51, 0.54, 0.77]}, "seebeck_mass_in_electron_masses": {"300 K": [0.67, 0.67, 0.69, 1.6], "600 K": [0.74, 0.75, 0.81, 1.5], "900 K": [0.91, 0.91, 0.98, 1.4]}, "highest_power_factor_over_relaxation_time_1e10_W_per_m_K2_s": {"300 K": 9.5, "600 K": 28, "900 K": 47}, "doping_at_that_power_factor_per_cm3": {"300 K": 8e+20, "600 K": 9e+20, "900 K": 8e+20}, "seebeck_coefficient_at_that_power_factor_microvolt_per_K": {"300 K": -52, "600 K": -88, "900 K": -122}, "with_a_coefficient_of_at_least_100_microvolt_per_K": {"highest_power_factor_over_relaxation_time_1e10_W_per_m_K2_s": {"300 K": 5.8, "600 K": 27}, "doping_at_that_power_factor_per_cm3": {"300 K": 5e+19, "600 K": 6e+20}, "seebeck_coefficient_at_that_power_factor_microvolt_per_K": {"300 K": -132, "600 K": -101}}, "gap_of_these_bands_eV": 1.27}, "ground_state": {"method": "r²SCAN", "program": "dft", "energy_above_hull_meV_per_atom": 101, "magnetic_order": "none"}, "notes_on_the_results": {"notes": ["The bands have a gap of 1.27 eV, against a gap of 1.28 eV without spin–orbit coupling.", "The sums count the calculated bands' states within 1.2 eV of the band edges, with BoltzTraP2's limit on the Fermi function's argument (fd._FD_XMAX) set to 60. For the second set, our script finds the mean squared velocity at each energy in bins of 0.005 meV, on up to eight randomly shifted k-meshes.", "BoltzTraP2 interpolated the bands from 810 k-points that symmetry leaves distinct, and misses further points near the edges by about 3 meV. The crystal's lattice planes lie up to 16.5 Å apart, so each k-point near a band edge was put on a line of 16 across the zone, at right angles to those planes. As a check, the sums were repeated with lines of half as many, and with a Fourier series that is smoother from one line to the next, each time with other random shifts. That changes the given tables of Seebeck coefficients and conductivities by 3% or less, with a coefficient's size taken as at least 86 μV/K and at most 500. Any that it changes by over 5%, or doesn't give, is null, as is an axis's coefficient wherever its conductivity is. So is any mass or power factor that rests on one, or itself changes by over 10%, or whose best doping isn't settled.", "The undoped values hang on the gap, and the coefficient above all on the assumption that electrons and holes have the same relaxation time. At 600 and 900 K they hold only for a perfect crystal, since a real one's defects can outnumber so few carriers. At 300 K so few carriers cross the gap that they aren't given.", "The highest power factor is sought among the dopings of 10¹⁷ to 10²¹ per cm³ that give the coefficient the carriers' own sign, and leave the Fermi level within 0.5 eV of the gap. At 300 and 600 K its coefficient is under 100 μV/K in size, so the carriers' own conduction of heat would leave a poor thermoelectric."]}, "run_times": {"this_property": ["r²SCAN+SOC single point with band energies, 3 runs (24 atoms, 30 k-points): from 18 s (bands at 27 k-points) to 93 s (bands at 134 k-points) on 16 vCPUs (AMD EPYC), summing to 3.0 min.", "r²SCAN+SOC single point with band energies, 4 runs (24 atoms, 30 k-points): from 3.2 min (bands at 146 k-points) to 12 min (bands at 147 k-points) on 16 vCPUs (Intel Xeon), summing to 21 min.", "BoltzTraP2, band interpolation and Boltzmann transport, 3 runs (24 atoms, 8 bands): from 9 s (422 irreducible k-points) to 24 s (810 irreducible k-points) on 4 vCPUs (AMD EPYC), summing to 55 s.", "Together these used 6.6 vCPU-hours."]}}